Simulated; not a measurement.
{"formula": "BaIrAl2", "space_group": "R-3m", "property": "Mössbauer parameters", "of": {"nucleus": "193Ir"}, "method": {"name": "r²SCAN", "program": "dft", "known_error": "These runs use's own PAW data, which differ from the ground state's."}, "notes": ["Spin–orbit coupling is left out, which can move the gradients at and beside Ir. In our tests it moved some heavy elements' by next to nothing, and Bi's in Bi₂Se₃ by over half."], "structure": {"cell": {"a": 4.322, "c": 18.17}, "sites": [["Ba", "3a", 0, 0, 0], ["Ir", "3b", 0, 0, 0.5], ["Al", "6c", 0, 0, 0.1914]], "relaxed_in": "r²SCAN", "starting_structure": "a calculated one from the Alexandria database"}, "values": {"sites": {"Ir": {"isomer_shift_mm_per_s": 0.73, "quadrupole_splitting_mm_per_s": 2.36, "Vzz_1e21_V_per_m2": 15.3, "asymmetry": 0, "Vzz_axis": "along c"}}}, "ground_state": {"method": "r²SCAN", "program": "dft", "energy_above_hull_meV_per_atom": 38, "magnetic_order": "none"}, "notes_on_the_results": {"notes": ["The parameters are for atoms at rest. Velocities are for the γ ray of 73 keV. The splitting has the sign of eQVzz, for the ground level's tabulated quadrupole moment Q of +751 mb (Stone, IAEA, INDC(NDS)-0833, 2021).", "By Löwdin's projections in the DFT code, Ir's d orbitals hold 8.22 electrons, and dxy + dx²−y² − (dxz + dyz)/2 − dz² is −0.09, with z along the axis of Vzz. These counts move charge from anions to cations, so they compare only between sites with like neighbours, and to about 0.03 electron. A positive imbalance makes Vzz more positive, but uneven p orbitals, which aren't counted, often outweigh it.", "The isomer shift is against Ir metal, from the density at the nucleus by a straight line that is fitted to the measured shifts of 7 sites. So few sites make the known error itself unsure, and five of them are complex ions, which we calculated in salts of our own choice.", "The remaining notes are on the crystal's structure and ground state.", "The crystal lies 38 meV per atom above another structure of this formula, one built by analogy with a form of BaIrIn₂, in space group Cmcm."]}, "run_times": {"this_property": ["r²SCAN single point with electric field gradients (4 atoms, 12,800 k-points): 3.5 min on 4 vCPUs (Intel Xeon).", "r²SCAN single point with electric field gradients on a coarser k-mesh as a check (4 atoms, 5,324 k-points): 41 s on 4 vCPUs (Intel Xeon).", "r²SCAN single point (4 atoms, 2,560 k-points): 15 s on 4 vCPUs (AMD EPYC).", "Together these used 18 vCPU-minutes."]}}